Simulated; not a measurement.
{"formula": "K4SnO4", "space_group": "P-1", "property": "point defect", "of": {"defect": "Al on Sn's site"}, "method": {"name": "r²SCAN supercell at one k-point, searched from several starting structures in PBEsol, relaxed in VASP, given its energies by single points in our DFT code, corrected for its size, and set against HSE06's band edges", "program": "VASP 6.6.1 for the supercells' structures, with our DFT code for their energies, our DFT code for the band edges and the permittivity, and pydefect 0.10.1 for the correction", "known_error": "Twenty-four acceptors' levels were 0.26 eV from measured ones on average, and mostly too deep, and localised holes were up to 0.8 eV too deep; formation energies were 0.5 eV off for Schottky and Frenkel pairs, nearly all in halides, and a like calculation of neutral oxygen vacancies was 0.8 eV off. All those tests but the oxygen vacancies' had VASP's energies for the supercells, and not our DFT code's. The cells weren't relaxed again in our DFT code, which would usually change the energies only slightly. A capture's relaxation and emission peak are more sensitive to that."}, "notes": ["Charges from +1 to −1 were calculated, in a supercell of 54 atoms whose images lie 10.7 Å apart. There, at one mean-value k-point, away from Γ, VASP relaxed eleven defect structures with PBEsol, and then, with r²SCAN, the best at each charge that the defect held. A relaxation stops, often at its first step in the second functional, once it is predicted to gain under 4 meV more in the first or 8 meV in the second, and that gain is counted. One that runs out of steps may have up to 50 meV left. The size correction (after Kumagai and Oba) uses a static permittivity of 6.7 to 8.1 by axis.", "Each charge's spin was chosen at a k-point that splits degenerate levels, and in PBEsol unless another came close there, so a higher one may be the true one. Only the nearest neighbours are listed, so longer bonds may be left out. HSE06 often makes so wide a gap too narrow, by a few tenths of an eV or, in the widest, by over 2 eV, so levels may lie further from one edge or both than is given, and one just inside the true gap may be missed. The edges' error also passes into the formation energies of charged states, and of those with a shallow or localised carrier.", "The remaining notes are on the crystal's structure and ground state.", "The gap in r²SCAN is typically 20 to 30% too narrow, by our tests."], "caution": "Some of these results are doubtful; see the notes after them.", "values": {"host_band_gap_eV": 4.01, "stable_charges": [1, 0, -1], "transition_levels": [{"charges": "+1/0", "above_valence_band_eV": null, "below_conduction_band_eV": null}, {"charges": "0/-1", "above_valence_band_eV": 2.61, "below_conduction_band_eV": 1.4, "kind": "hole localised at the defect"}], "formation_energy_with_fermi_level_at_valence_band_top_eV": {"+1": null, "0": 0.33, "-1": 2.94}, "formation_energy_with_fermi_level_in_mid_gap_eV": 0.33, "growth_for_these_energies": {"favours_the_defect": "most", "chemical_potentials_from_elements_at_0_K_eV": {"Al": -8.04, "Sn": -5.53}, "in_equilibrium_with": ["O₂ gas at 1000 K and 1 bar", "solid K₅AlO₄ (structure by analogy)", "solid K₃AlO₃ from the Materials Project"]}, "unpaired_electrons": {"+1": 2, "0": 1, "-1": 0}, "capture_of_a_carrier": {"charge_before": 0, "captures": "electron", "zero_phonon_line_eV": 1.4, "relaxation_energy_eV": 1.02, "mean_phonon_energy_meV": 53, "huang_rhys_factor": 19.5, "classical_barrier_to_nonradiative_capture_eV": 0.03, "emission_peak_if_radiative_eV": null, "emission_width_at_300_K_eV": null}}, "structure": {"cell": {"a": 6.502, "b": 6.516, "c": 9.736, "alpha": 71.77, "beta": 79.76, "gamma": 67.15}, "sites": [["K", "2i", 0.2224, 0.4604, 0.1157], ["K", "2i", 0.2417, 0.2622, 0.5258], ["K", "2i", 0.2573, 0.9129, 0.3314], ["K", "2i", 0.2746, 0.0112, 0.9409], ["Sn", "2i", 0.2785, 0.6549, 0.7467], ["O", "2i", 0.0327, 0.7964, 0.8787], ["O", "2i", 0.1324, 0.66, 0.585], ["O", "2i", 0.4641, 0.3419, 0.8544], ["O", "2i", 0.4679, 0.8468, 0.6921]], "relaxed_in": "r²SCAN", "starting_structure": "a measured one from the Crystallography Open Database"}, "ground_state": {"method": "r²SCAN", "program": "our DFT code", "energy_above_hull_meV_per_atom": 0, "magnetic_order": "none"}, "notes_on_the_results": {"notes": ["Aligned by the mean electrostatic potential, HSE06's valence-band top lies 0.77 eV below r²SCAN's, and its conduction-band bottom 0.29 eV above r²SCAN's, whose gap is 2.96 eV with the supercell's settings. These values leave out spin–orbit coupling, which hardly changes the ground state's gap. Unless it is said below, a deep level stays put while those edges move, so its depth changes by that edge's shift.", "The formation energies and levels are from single points in our DFT code with r²SCAN, at the same k-point, on the structures that VASP relaxed: the perfect cell's and the defect's at charges of +1, 0 and −1, and also as the trapped hole distorts it. The elements' energies are our DFT code's too, as the chemical potentials are. The structures, the spins, the orbitals that decide which states count and the relaxation that follows a capture are VASP's. So are r²SCAN's own gap and band edges above, and the energy by which the perfect crystal traps a carrier, which therefore compares only roughly with the energies here.", "At the level (0/−1) the hole is localised on a pair of O that were 2.89 Å apart. Its energy is taken from the orbital that it empties, in the distorted cell with that orbital filled, since r²SCAN would spread it out, and moves with the valence-band top from r²SCAN to HSE06.", "At a charge of −1, it has 4 O at 1.82 Å, where Sn had 4 O at 1.98 Å. At a charge of +1, with two unpaired electrons and 92% of the atoms' spin on four O, it has 4 O at 1.77 Å, where Sn had 4 O at 1.98 Å. At a charge of 0 the defect has the localised hole. It is shared by two O, which close from 2.89 to 2.54 Å and hold 47% and 38% of its orbital.", "At a charge of 0 the defect can capture an electron from the conduction-band bottom, which frees 1.40 eV. The atoms then move, by 2.4 amu^½ Å in mass-weighted distance, and give 1.02 eV to phonons, so the emission peaks at 0.37 eV. Of that relaxation, 0.40 eV is the correction for the cell's size, mostly for the ions' polarisation beyond it. The motion and its forces are only those within the cell. By the forces that set off that motion, the phonons' mean energy is 53 meV, and so the Huang–Rhys factor is 19. That makes the band 0.55 eV wide at half its height in the cold, and 0.62 eV at 300 K. The two states' parabolas cross 0.03 eV up, which is the classical barrier to capture without light. Any error in HSE06's gap passes into these energies. Stiff modes rule the phonons' mean energy, so the Huang–Rhys factor is a lower bound. By these energies so much of what the capture frees goes to phonons that it would hardly give light, so its peak and width are only for information. In our tests in GaN, this method's emission peaks were 0.15 to 0.9 eV too low.", "At a charge of +1 the second hole comes out 2.26 eV less deep than the first, but from plain r²SCAN, which tends to spread such carriers. So that charge may well lie lower, and its energy and levels aren't settled. By this method a hole also traps itself in the perfect crystal, by 0.78 eV, so no more than the rest of its depth binds it to the defect.", "These numbers aren't settled, and are only for information. With the Fermi level at the valence-band top, the formation energy came out at −0.02 eV at a charge of +1. Counted from the valence-band top, the runs put the level (+1/0) at 0.35 eV.", "O₂ is taken as no richer than at 1000 K and 1 bar, and all else is at 0 K. With the Fermi level less than 1.07 eV below the conduction-band bottom its energy is below zero, so it would form until it had pushed the Fermi level back."]}, "run_times": {"this_property": ["Our DFT code, r²SCAN single point, 6 runs: from 11 s (18 atoms, 32 k-points) to 65 s (54 atoms, 1 k-point, spin-polarised, charged cell) on 4 vCPUs, summing to 3.3 min.", "Our DFT code, HSE06 single point with band energies (18 atoms, 32 k-points, bands at 1 k-point): 6.8 min on 16 vCPUs (AMD EPYC).", "Our DFT code, r²SCAN single point with band energies (18 atoms, 60 k-points, bands at 4 k-points): 9 s on 16 vCPUs (AMD EPYC).", "Our DFT code, r²SCAN DFPT Γ-point phonons, permittivity and Born charges with their ground state (18 atoms, 32 k-points, further k-points of its own for the field's response): 52 s on 16 vCPUs (AMD EPYC).", "pydefect, finite-size charge corrections, 17 runs: 2 to 3 s each on 4 vCPUs, summing to 41 s.", "Our DFT code, r²SCAN single point with band energies (18 atoms, 60 k-points, bands at 13 k-points): 22 s on 4 vCPUs (Intel Xeon).", "Its runs, timed or not, include those on the perfect crystal, and any on an element, but not those behind its hull of competing phases."]}}